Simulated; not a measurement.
{"formula": "NaUS3", "space_group": "P2_1/m", "property": "orbital make-up of the electronic states", "method": {"name": "r²SCAN+rVV10, with Löwdin's projections of the states", "program": "our DFT code", "known_error": "In our tests on 61 crystals, our DFT code and VASP agreed within 0.05 eV on a centre and 1 point on a share nine times in ten, but another choice of orbitals often changes a share by 10 to 60% of itself, and typically moves a centre by 0.1 eV, or by 0.3 for an early metal's d and 0.7 for a metal's p."}, "notes": ["Our DFT code projects the states on free atoms' orbitals, made orthogonal by Löwdin's method, and our own script averages over energy, so counts and shares are approximate.", "A shell's centre is the mean energy of the middle 80% of its filled states, over all its element's atoms, and its marks are the means around their 10% and 90% points. Its count includes its share of the bonds, so a formally empty shell has one too.", "Energies are from the valence-band top, and states are counted down to −12 eV, or −17 for U 6d and S 3p. A shell may have gaps between its marks, so its centre is a mean and needn't be a level. Weight in a distant band can pull a mark far out, and the centre too.", "In reality the 5f states of U are much changed by spin–orbit coupling and by correlation, which are left out, so their figures are only a rough guide.", "The shares of the highest filled and the lowest empty state are means over any states that are degenerate with them. Those within 0.3 eV can differ, since a flatter band nearby can outweigh that state.", "The rest of the states lies in shells that aren't named, such as most elements' outer s, or in no orbital, as between the atoms. Most metals' empty p shells aren't projected on, so their neighbours' counts and shares take in part of that weight.", "The d shell of U is wide enough to take in part of the neighbours' states, so its weight in the filled states can be too high.", "The remaining notes are on the crystal's structure and ground state.", "A partly filled 5f shell has several states in r²SCAN, and a calculation can end in one that is up to 0.1 eV per atom above the lowest, with another gap and another ranking of the magnetic orders.", "The ground state's moments on uranium are the spins alone, without the orbital moments that spin–orbit coupling brings. The real moments on uranium, and their order, may be quite different, or they may vanish.", "r²SCAN puts the filled 5f levels of uranium too high and the empty ones too low, so the real gap may be much wider than r²SCAN's.", "With spin–orbit coupling a gap in r²SCAN+rVV10 is usually too narrow, so it needn't be nearer the real one than the gap without.", "r²SCAN+rVV10 can choose the wrong magnetic order, or give one to a crystal that really has none."], "values": {"filled_shells": {"U 6d": {"electrons_per_atom": 2.6, "centre_eV": null, "lower_mark_eV": null, "upper_mark_eV": -1.4}, "U 5f": {"electrons_per_atom": 2.8, "centre_eV": -0.84, "lower_mark_eV": -2.2, "upper_mark_eV": 0.0}, "S 3p": {"electrons_per_atom": 4.5, "centre_eV": -1.81, "lower_mark_eV": -3.2, "upper_mark_eV": -0.6}}, "shares_within_0.3_eV_of_the_valence_band_top_percent": {"U 5f": 96, "S 3p": 4}, "shares_within_0.3_eV_of_the_conduction_band_bottom_percent": {"U 5f": 85, "S 3p": 8, "U 6d": 5, "the rest": 3}, "shares_of_the_highest_filled_state_percent": {"U 5f": 98, "S 3p": 2}, "shares_of_the_lowest_empty_state_percent": {"U 5f": 82, "S 3p": 9, "U 6d": 6, "the rest": 3}}, "structure": {"cell": {"a": 6.937, "b": 4.04, "c": 9.437, "beta": 99.76}, "sites": [["Na", "2e", 0.2053, 0.25, 0.4411], ["U", "2e", 0.352, 0.25, 0.8252], ["S", "2e", 0.0167, 0.25, 0.6986], ["S", "2e", 0.5587, 0.25, 0.3323], ["S", "2e", 0.7069, 0.25, -0.003]], "relaxed_in": "r²SCAN+rVV10", "starting_structure": "a calculated one from the Alexandria database"}, "ground_state": {"method": "r²SCAN+rVV10", "program": "our DFT code", "energy_above_hull_meV_per_atom": 132, "magnetic_order": "antiferromagnetic"}, "notes_on_the_results": {"notes": ["Part of U 6d lies far down, among the s bands, which pull its lower mark down to −11.9 eV, and can pull its centre too, which comes out at −4.12 eV, so neither is given as a value."]}, "run_times": {"this_property": ["Our DFT code, r²SCAN+rVV10 single point with density of states (20 atoms, 36 k-points, 336-point k-mesh for the density of states, spin-polarised): 2.6 min on 16 vCPUs (Intel Xeon)."]}}